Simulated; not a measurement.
{"formula": "In2Te5", "space_group": "Cc", "property": "one free layer's structure and bands, and the energy to peel it off the crystal", "method": {"name": "r²SCAN+rVV10, with HSE06 for the gap that is marked so", "program": "dft", "known_error": "In our tests its exfoliation energies lay within the wide scatter of measurements for three crystals and 35% under the one measurement for a fourth, the gaps of 11 monolayers were on average a fifth narrower than tunnelling spectra give on a substrate (which itself narrows them), and the ionisation energies of three dichalcogenides were within 0.15 eV of the usual values on a substrate, so that with the narrow gaps their affinities came out 0.4 to 0.6 eV too large, while wide-gap BN's ionisation energy was 1.5 eV too small. Those tests were all without HSE06."}, "notes": ["Here k is in the reciprocal vectors of the layer's cell.", "The layer's other figures leave out spin–orbit coupling.", "The shortest contact between the crystal's layers is Te–Te.", "The layer was relaxed with about 14 Å of vacuum between its images, keeping its symmetry, and wasn't tested for distortions or unstable vibrations. Its cell is converged to about 0.3% by its stress, with any steps made between relaxations in fixed cells.", "The space group and the ground state are the bulk crystal's, as are the sizes of the errors in the later notes, though their warnings about the method hold for the layer too.", "The remaining notes are on the crystal's structure and ground state.", "Without spin–orbit coupling, a narrow gap in r²SCAN+rVV10 of a compound of Sb, Te, Hg or Tl can be too wide as well as too narrow."], "caution": "Some of these results are doubtful; see the notes after them.", "values": {"exfoliation_energy_meV_per_Å2": 18.5, "exfoliation_energy_meV_per_atom": 95, "layer_band_gap_eV": 1.35, "layer_gap_is_direct": false, "layer_least_direct_gap_eV": 1.59, "layer_valence_top_at": "k = (0, 0.5)", "layer_conduction_bottom_at": "Γ", "layer_band_gap_hse06_eV": 1.79, "layer_band_gap_with_spin_orbit_eV": 1.29, "layer_ionisation_energy_eV": 5.23, "layer_electron_affinity_eV": 3.88, "layer_magnetic_order": "none", "layer_thickness_between_outermost_nuclei_Å": 4.13, "layer_strain_when_freed_percent": {"least": -0.6, "greatest": -0.1}, "layer_spacing_in_the_crystal_Å": 6.82, "shortest_contact_between_layers_Å": 3.81}, "structure": {"free_layer": {"layer_group_in_its_standard_setting": "c2/m11", "cell": {"a": 4.311, "b": 8.576, "gamma": 104.56}, "columns": ["element", "x", "y", "height_Å"], "atoms": [["In", 0.3103, 0.6206, -1.116], ["In", 0.6897, 0.3794, 1.116], ["Te", 0.465, 0.9299, -2.063], ["Te", 0.7057, 0.4114, -1.747], ["Te", 0.0, 0.0, 0.0], ["Te", 0.2943, 0.5886, 1.747], ["Te", 0.535, 0.0701, 2.063]], "relaxed_in": "r²SCAN+rVV10"}, "bulk_crystal": {"cell": {"a": 4.338, "b": 16.612, "c": 13.643, "beta": 91.4}, "sites": [["In", "4a", 0, 0.0025, 0], ["In", "4a", 0.0141, 0.3848, 0.1695], ["Te", "4a", 0.0149, 0.0099, 0.7114], ["Te", "4a", 0.0264, 0.3064, 0.5896], ["Te", "4a", 0.4625, 0.3408, 0.4364], ["Te", "4a", 0.4863, 0.2699, 0.7405], ["Te", "4a", 0.4949, 0.1026, 0.4582]], "relaxed_in": "r²SCAN+rVV10", "starting_structure": "a calculated one from the Materials Project"}}, "ground_state": {"method": "r²SCAN+rVV10", "program": "dft", "energy_above_hull_meV_per_atom": 0, "magnetic_order": "none"}, "notes_on_the_results": {"notes": ["Where the edges lie is less sure than the gap, since other valleys may come close.", "In HSE06, by the DFT code, at the same positions and without spin–orbit coupling, the layer's gap is 1.79 eV, indirect by 0.22 eV. The crystal's gap in HSE06 is 1.36 eV.", "In the DFT code's r²SCAN+rVV10, the layer's gap is 1.29 eV with spin–orbit coupling and 1.35 eV without."]}, "run_times": {"this_property": ["r²SCAN+rVV10 single point, 4 runs: from 27 s (7 atoms, 18 k-points, cell with vacuum) to 48 s (14 atoms, 36 k-points) on 4 vCPUs (AMD EPYC), summing to 2.5 min.", "r²SCAN+rVV10 single point, 4 runs (14 atoms, 36 k-points): 13 to 29 s each on 16 vCPUs, summing to 81 s.", "r²SCAN+rVV10 relaxation in a fixed cell, 5 runs (7 atoms, 18 k-points, cell with vacuum): from 28 s (3 steps) to 3.5 min (12 steps) on 16 vCPUs (AMD EPYC), summing to 6.4 min.", "r²SCAN+rVV10 single point with band energies, 2 runs (7 atoms, 18 k-points, bands at 35 k-points, cell with vacuum): 10 to 26 s each on 16 vCPUs (AMD EPYC).", "r²SCAN+rVV10 single point with band energies, 2 runs (7 atoms, 18 k-points, bands at 15 k-points, cell with vacuum): 36 to 40 s each on 4 vCPUs (AMD EPYC).", "HSE06 single point with band energies, 2 runs: 3.7 min (7 atoms, 24 k-points, bands at 3 k-points, cell with vacuum) and 7.3 min (14 atoms, 45 k-points, bands at 6 k-points) on 32 vCPUs.", "r²SCAN+rVV10+SOC single point with band energies (7 atoms, 15 k-points, bands at 12 k-points, cell with vacuum): 40 s on 16 vCPUs (AMD EPYC).", "Together these used 8.5 vCPU-hours."]}}